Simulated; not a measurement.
{"formula": "C10H8ClN3O2Zn", "space_group": "P-1", "property": "effective masses", "method": {"name": "r²SCAN+rVV10 without spin–orbit coupling or phonons, as the bare bands' conductivity masses, averaged over each edge's carriers at 300 K", "program": "The DFT code and BoltzTraP2 26.3.1"}, "notes": ["A carrier's mass is the harmonic mean over directions.", "The distance to the next band is the least at one k-point, among the states within 0.1 eV of the edge.", "A density-of-states mass gives the effective density of states at 300 K, and can lie under the conductivity mass where a band isn't parabolic.", "Coordinates of k are in the reciprocal axes of the conventional cell.", "The remaining notes are on the crystal's structure and ground state.", "In a crystal of molecules, the gap in r²SCAN+rVV10 was typically 35 to 45% narrower than by G₀W₀ in our tests."], "structure": {"cell": {"a": 7.616, "b": 7.869, "c": 9.241, "alpha": 93.67, "beta": 107.18, "gamma": 100.36}, "sites": [["Zn", "2i", 0.1665, 0.0962, 0.1826], ["C", "2i", 0.1108, 0.7228, 0.9464], ["C", "2i", 0.1431, 0.295, 0.4815], ["C", "2i", 0.1665, 0.3216, 0.6366], ["C", "2i", 0.227, 0.1959, 0.727], ["C", "2i", 0.24, 0.0331, 0.5043], ["C", "2i", 0.2647, 0.0494, 0.6603], ["C", "2i", 0.2755, 0.885, 0.4238], ["C", "2i", 0.2862, 0.6987, 0.0687], ["C", "2i", 0.3335, 0.7329, 0.4708], ["C", "2i", 0.3387, 0.6426, 0.3394], ["O", "2i", 0.0228, 0.6038, 0.8441], ["O", "2i", 0.0727, 0.8759, 0.9568], ["N", "2i", 0.1791, 0.1544, 0.4161], ["N", "2i", 0.2477, 0.8859, 0.2738], ["N", "2i", 0.2855, 0.7376, 0.224], ["H", "2i", 0.0927, 0.3862, 0.4044], ["H", "2i", 0.135, 0.4365, 0.6861], ["H", "2i", 0.2449, 0.2119, 0.8484], ["H", "2i", 0.3024, 0.5646, 0.0557], ["H", "2i", 0.3132, 0.9487, 0.727], ["H", "2i", 0.3694, 0.6955, 0.5844], ["H", "2i", 0.3738, 0.5187, 0.317], ["H", "2i", 0.4068, 0.7845, 0.0521], ["Cl", "2i", 0.413, 0.2654, 0.1413]], "relaxed_in": "r²SCAN+rVV10", "starting_structure": "a measured one from the Crystallography Open Database"}, "values": {"electron_mass_mₑ": 5.8, "electron_masses_by_direction_mₑ": {"at 9° from c": 3.5, "at 10° from b": 5.0, "at 6° from the normal to the bc plane": 32}, "electron_density_of_states_mass_mₑ": 6.7, "effective_density_of_conduction_states_at_300_K_per_cm3": 4.3e+20, "conduction_bottom_at": "near k = (0.23, −0.04, 0.07)", "distance_to_the_next_conduction_band_eV": 0.26, "hole_mass_mₑ": 16, "hole_masses_by_direction_mₑ": {"at 5° from b": 9.5, "at 16° from c": 19, "at 17° from the normal to the bc plane": 42}, "hole_density_of_states_mass_mₑ": 9.4, "effective_density_of_valence_states_at_300_K_per_cm3": 7.2e+20, "valence_top_at": "zone-boundary point k = (0.5, 0, 0)", "distance_to_the_next_valence_band_eV": 0.18}, "ground_state": {"method": "r²SCAN+rVV10", "program": "dft", "energy_above_hull_meV_per_atom": 219, "magnetic_order": "none"}, "notes_on_the_results": {"notes": ["The remaining notes are on the crystal's structure and ground state.", "Its volume ends 6% smaller than in the measured structure from which it began. The calculation leaves out thermal and zero-point expansion."], "on_the_method": {"known_error": "We have no test on crystals of molecules or on bands as narrow as its electrons' and holes', whose masses depend strongly on the functional, and whose real carriers often hop as small polarons."}}, "run_times": {"this_property": ["r²SCAN+rVV10 single point with band energies, 5 runs (50 atoms, 18 k-points): from 6 s (bands at 2 k-points) to 87 s (bands at 320 k-points) on 16 vCPUs (Intel Xeon), summing to 3.4 min.", "BoltzTraP2, band interpolation and Boltzmann transport (50 atoms, 4 bands, 312 irreducible k-points): 2 s on 4 vCPUs (Intel Xeon).", "Together these used 54 vCPU-minutes."]}}